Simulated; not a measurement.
{"fragment": "SiH3SiH", "formula": "Si2H4", "face": "Mo₃Si(110)", "about": "Part of a network of reactions for the thermal atomic layer deposition of Mo3Si on itself. The slab was cut from the crystal at rev-vdW-DF2's lattice (a = 4.891 Å), and is 6.7 Å thick, with its lowest 44% of atoms held and Si outermost. In rev-vdW-DF2 it had the lowest surface energy of 15 endings of 5 low-index faces that aren't polar, each in its smallest cell, at chemical potentials midway between those of the film's equilibria with its two neighbouring solids. In rev-vdW-DF2's tests of this slab with Cl, CO and an adatom, a finer k-mesh than the energies' moved an energy of adsorption by up to 0.008 eV (0.5%), a wider cell (where the site was the same) by 0.005 eV (0.3%), and more held layers by 0.05 eV (3.1%), where the percentages are of those energies' mean size.", "method": "Plane-wave PAW DFT. rev-vdW-DF2 made the structures and vibrations, from starts that learned potentials proposed, and r²SCAN+rVV10, optB88-vdW and RPBE are single points on those structures. optB88-vdW is close kin to rev-vdW-DF2, so their agreement shows little, and RPBE has no dispersion, so it binds large fragments too weakly. A star marks what is adsorbed. Each fragment is alone in its cell on a clean face, where a film that grows is crowded and rough. Energies are electronic, with no zero-point energy unless they say so. The slab is Mo48Si24, with its lowest 32 atoms held, in a cell of 1.35 nm² by 22.5 Å, with a dipole correction. Its k-mesh is 2×2 shifted for structures and 3×3 shifted for energies, which are extrapolated from a Gaussian smearing of 0.2 eV. Each energy had a search for lower electronic states. rev-vdW-DF2's also tested for a magnet, and the other methods have spin only where it found one. Free molecules and solids were relaxed in rev-vdW-DF2 too, in cells and meshes of their own, and each method has one cutoff for them and the slab. Atoms count as bonded within 1.22 times the sum of their covalent radii plus 0.1 Å, and hollows of different stacking aren't told apart. Wavenumbers are with the slab held still, so by the reduced mass the stretch of a bond to one of its atoms is too low, by up to about half where that atom is much the lighter.", "search": "The learned potential PET-MAD relaxed 40 starts, which were made by docking it at random sites. It then tried 16 changes to the lowest. Another learned potential relaxed 96 more starts. DFT relaxed 2 of the proposed structures.", "known_errors": ["Against 9 binding energies of H, O and small molecules on Ru, Rh and Ir, derived from measurements, the mean absolute error was 0.33 eV (29% of the mean size) in rev-vdW-DF2, 0.49 (43%) in r²SCAN+rVV10, 0.33 (29%) in optB88-vdW and 0.29 (25%) in RPBE. In rev-vdW-DF2, all of them were too strong. RPBE's error is mostly that of NH₃ and two alkanes, which it binds too weakly or not at all. In rev-vdW-DF2, 7 differences between them of over 0.2 eV (0.61 on average) were 25% off, and 100% had the right sign. So rev-vdW-DF2 missed our pass mark (0.2 eV and 25%, with differences under 50% off and 85% right in sign). Trends between faces are barely tested. No measured case had a halogen, a precursor or a large ligand, or was on Mo or a compound.", "A random 75 early fragments were searched again, about three times as hard and from another seed. In rev-vdW-DF2 that found a state over 0.1 eV lower (3% of a mean formation energy) in 6 of them, by at most 0.8 eV. The larger ones among them had had about 50 to 65 starts on PET-MAD, where later ones have 112."], "first_starts_that_became_something_else_on_PET-MAD": {"SiH3Si* + H*": 4, "SiH2SiH* + H*": 2, "SiH3* + SiH*": 1}, "formation_energy_eV": {"reaction": "2 SiH4(g) → SiH3SiH* + 2 H2(g)", "rev-vdW-DF2": -1.75, "r²SCAN+rVV10": -1.81, "optB88-vdW": -1.5, "RPBE": -1.01, "range": "0.80 eV, 53% of their mean size (0.31 eV without RPBE)", "signs": "agree"}, "in_rev-vdW-DF2": {"bonded": "Si to 2 Mo and 2 Si (×2); H to 1 Mo", "bonds_to_the_slab_Å": {"Si1–Si(s)": [2.35, 2.92], "Si1–Mo(s)": [2.47, 2.59], "Si3–Mo(s)": [2.6, 2.66], "Si3–Si(s)": [2.77, 2.78], "H4–Mo(s)": [1.83]}, "own_bonds_Å": {"Si1–H2": 1.5, "Si1–Si3": 2.72, "Si3–H4": 1.7, "Si3–H5": 1.52, "Si3–H6": 1.5}, "bader_charge_e": -0.29, "bader_charges_e": {"Si1": 0.59, "H2": -0.6, "Si3": 1.52, "H4": -0.53, "H5": -0.64, "H6": -0.63}, "work_function_eV": {"clean": 4.7, "with_it": 4.66}, "d_band_centre_of_the_bonded_atoms_when_clean_eV": -0.28, "largest_move_of_a_slab_atom_Å": 0.18, "wavenumbers_cm-1": "144 168 209 237 276 331 454 478 522 558 629 703 923 1160 1499 1962 2067 2105", "poses_and_their_eV_above_it_on_the_structures_mesh": [["Si to 2 Mo and 2 Si (×2); H to 1 Mo", 0.0], ["Si to 2 Mo and 2 Si; Si to 1 Mo and 1 Si; H to 1 Si", 0.47]], "structure_Å": "Si1 0.00 0.00 1.46; H2 0.01 -0.32 2.92; Si3 -2.12 1.69 1.71; H4 -2.71 3.26 1.41; H5 -0.92 2.09 2.57; H6 -3.18 1.38 2.73; Mo(s) -1.75 0.25 -0.43; Mo(s) 1.41 0.50 -0.51; Si(s) -0.17 -1.85 0.02; Si(s) -0.12 2.50 -0.06; Mo(s) -2.55 3.24 -0.41; Si(s) -4.18 1.08 -0.03"}, "run_times": ["a search for a fragment's poses with the learned potential PET-MAD (78 atoms): 181 s on 16 vCPUs (AMD EPYC).", "relaxations with a learned potential, and not DFT (78 atoms): 9 s on one shared H100.", "rev-vdW-DF2 relaxation of a slab, 3 runs (72 to 78 atoms): 31 to 105 s each on 16 vCPUs (AMD EPYC).", "rev-vdW-DF2 single point on a slab, with a search for lower electronic states, 3 runs (72 to 78 atoms): 19 to 323 s each on 16 vCPUs (AMD EPYC).", "r²SCAN+rVV10 single point on a slab, with a search for lower electronic states, 2 runs (72 to 78 atoms): 95 to 99 s each on 16 vCPUs (AMD EPYC).", "optB88-vdW single point on a slab, with a search for lower electronic states, 2 runs (72 to 78 atoms): 30 to 63 s each on 16 vCPUs (AMD EPYC).", "RPBE single point on a slab, with a search for lower electronic states, 2 runs (72 to 78 atoms): 39 to 49 s each on 16 vCPUs (AMD EPYC).", "rev-vdW-DF2 force constants of an adsorbate by finite differences in the DFT code (78 atoms): 582 s on 16 vCPUs (AMD EPYC)."]}